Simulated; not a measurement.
{"series": "The ions of W(CO)ₙ(N2), in the gas", "what_changes": "the number of CO ligands, n", "about": "These values are gathered from the members' own records, and the series may have further members that aren't given here. A pair of members is compared in the methods that have both. The methods disagree on it if two put it in opposite orders, each by more than any stated margin, and it's otherwise too close to tell if one is within that margin. Signs are counted likewise. A percentage is null where the mean size is within the margin. Agreement between methods doesn't show that they're right.", "quantities": [{"quantity": "the vertical ionisation energy, in eV", "methods_and_checks": ["Single points in PySCF, in a triple-zeta basis with diffuse functions (quadruple zeta for CCSD(T)), on ωB97X-D3(BJ) structures, with a shared spin–orbit shift and, unless the value is vertical, zero-point energy. A member may never have been made. The check that follows covers only the members that are marked as within it. On 24 measured vertical ionisation energies of transition metals' compounds (d⁰ and d¹⁰ halides and oxides, metallocenes and two carbonyls), ωB97M-V is off by a mean of 0.22 eV (2.3%), which passes the limit of 5% that was set beforehand, as do its trends."], "members": [{"member": "W(N2)", "note": "The methods disagree on the spin of W(N2): the septet is lower in PBE0-D3(BJ) and r²SCAN-D4, by up to 0.16 eV. The relaxed W(N2) is taken as the quintet in every method. The spin–orbit shift, which is only rough for a transition metal's ions, is 0.39 eV for this value.", "ωB97M-V": 7.13, "PBE0-D3(BJ)": 6.86, "r²SCAN-D4": 6.83, "B2GP-PLYP-D3(BJ)": 7.01, "CCSD(T)": 7.04}, {"member": "W(CO)(N2)", "note": "The methods disagree on the spin of W(CO)(N2): the triplet is lower in B2GP-PLYP-D3(BJ), by up to 0.25 eV. The relaxed W(CO)(N2) is taken as the quintet in every method.", "ωB97M-V": 6.54, "PBE0-D3(BJ)": 6.93, "r²SCAN-D4": 7.11, "B2GP-PLYP-D3(BJ)": 6.63, "CCSD(T)": 6.64}, {"member": "W(CO)2(N2)", "ωB97M-V": 7.47, "PBE0-D3(BJ)": 7.76, "r²SCAN-D4": 7.83, "B2GP-PLYP-D3(BJ)": 7.89, "CCSD(T)": 7.75}, {"member": "W(CO)3(N2)", "ωB97M-V": 7.75, "PBE0-D3(BJ)": 8.11, "r²SCAN-D4": 8.2, "B2GP-PLYP-D3(BJ)": 8.15, "CCSD(T)": 8.0}, {"member": "W(CO)4(N2)", "note": "ωB97M-V lies 0.37 eV outside the other functionals' range for this value, so the main value is unsure. In smaller compounds of transition metals where it did so, CCSD(T) usually lay towards the others.", "ωB97M-V": 7.86, "PBE0-D3(BJ)": 8.23, "r²SCAN-D4": 8.37, "B2GP-PLYP-D3(BJ)": 8.27}, {"member": "W(CO)5(N2)", "note": "ωB97M-V lies 0.39 eV outside the other functionals' range for this value, so the main value is unsure. In smaller compounds of transition metals where it did so, CCSD(T) usually lay towards the others.", "ωB97M-V": 7.97, "PBE0-D3(BJ)": 8.36, "r²SCAN-D4": 8.49, "B2GP-PLYP-D3(BJ)": 8.37}], "agreement": {"margin": 0.05, "all methods": {"on_each_member's_sign": {"agree": 6, "disagree": 0}, "on_each_pair's_order": {"agree": 14, "disagree": 1}}, "PBE0-D3(BJ) against ωB97M-V": {"on_each_member's_sign": {"agree": 6, "disagree": 0}, "on_each_pair's_order": {"agree": 14, "disagree": 1}, "mean_difference": 0.255, "mean_absolute_difference_as_percent_of_the_mean_size": 4.6, "mean_absolute_difference_in_changes_between_members_as_percent_of_their_mean_size": 37.5}, "r²SCAN-D4 against ωB97M-V": {"on_each_member's_sign": {"agree": 6, "disagree": 0}, "on_each_pair's_order": {"agree": 14, "disagree": 1}, "mean_difference": 0.352, "mean_absolute_difference_as_percent_of_the_mean_size": 6.1, "mean_absolute_difference_in_changes_between_members_as_percent_of_their_mean_size": 50.8}, "B2GP-PLYP-D3(BJ) against ωB97M-V": {"on_each_member's_sign": {"agree": 6, "disagree": 0}, "on_each_pair's_order": {"agree": 15, "disagree": 0}, "mean_difference": 0.267, "mean_absolute_difference_as_percent_of_the_mean_size": 4.1, "mean_absolute_difference_in_changes_between_members_as_percent_of_their_mean_size": 38.0}, "CCSD(T) against ωB97M-V": {"on_each_member's_sign": {"agree": 4, "disagree": 0}, "on_each_pair's_order": {"agree": 6, "disagree": 0}, "mean_difference": 0.135, "mean_absolute_difference_as_percent_of_the_mean_size": 2.5, "mean_absolute_difference_in_changes_between_members_as_percent_of_their_mean_size": 31.7}}}, {"quantity": "the adiabatic ionisation energy, in eV", "methods_and_checks": ["Single points in PySCF, in a triple-zeta basis with diffuse functions (quadruple zeta for CCSD(T)), on ωB97X-D3(BJ) structures, with a shared spin–orbit shift and, unless the value is vertical, zero-point energy. A member may never have been made. Each ion has the lowest form that any start reached. Other isomers weren't searched for, and may lie lower. The check that follows covers only the members that are marked as within it. On 23 measured adiabatic ionisation energies of transition metals' compounds (small oxides, carbonyls, Cp compounds and three monofluorides), ωB97M-V is off by a mean of 0.22 eV (2.9%), which passes the limit of 5% that was set beforehand, as do its trends."], "members": [{"member": "W(N2)", "note": "The methods disagree on the spin of W(N2): the septet is lower in PBE0-D3(BJ) and r²SCAN-D4, by up to 0.16 eV. The relaxed W(N2) is taken as the quintet in every method. The spin–orbit shift, which is only rough for a transition metal's ions, is 0.39 eV for this value.", "ωB97M-V": 7.1, "PBE0-D3(BJ)": 6.9, "r²SCAN-D4": 6.91, "B2GP-PLYP-D3(BJ)": 6.99, "CCSD(T)": 7.02}, {"member": "W(CO)(N2)", "note": "The methods disagree on the spin of W(CO)(N2): the triplet is lower in B2GP-PLYP-D3(BJ), by up to 0.25 eV. The relaxed W(CO)(N2) is taken as the quintet in every method.", "ωB97M-V": 6.35, "PBE0-D3(BJ)": 6.82, "r²SCAN-D4": 7.07, "B2GP-PLYP-D3(BJ)": 6.49, "CCSD(T)": 6.47}, {"member": "W(CO)2(N2)", "note": "ωB97M-V is 0.41 eV from CCSD(T) for this value, so the main value is unsure. CCSD(T) is unsure, since its triples move it by 0.64 eV for this value.", "ωB97M-V": 7.19, "PBE0-D3(BJ)": 7.7, "r²SCAN-D4": 7.93, "B2GP-PLYP-D3(BJ)": 7.9, "CCSD(T)": 7.6}, {"member": "W(CO)3(N2)", "ωB97M-V": 7.61, "PBE0-D3(BJ)": 8.05, "r²SCAN-D4": 8.22, "B2GP-PLYP-D3(BJ)": 8.11, "CCSD(T)": 7.92}, {"member": "W(CO)4(N2)", "note": "ωB97M-V lies 0.46 eV outside the other functionals' range for this value, so the main value is unsure. In smaller compounds of transition metals where it did so, CCSD(T) usually lay towards the others.", "ωB97M-V": 7.7, "PBE0-D3(BJ)": 8.16, "r²SCAN-D4": 8.35, "B2GP-PLYP-D3(BJ)": 8.21}, {"member": "W(CO)5(N2)", "note": "ωB97M-V lies 0.50 eV outside the other functionals' range for this value, so the main value is unsure. In smaller compounds of transition metals where it did so, CCSD(T) usually lay towards the others.", "ωB97M-V": 7.79, "PBE0-D3(BJ)": 8.29, "r²SCAN-D4": 8.49, "B2GP-PLYP-D3(BJ)": 8.31}], "agreement": {"margin": 0.05, "all methods": {"on_each_member's_sign": {"agree": 6, "disagree": 0}, "on_each_pair's_order": {"agree": 14, "disagree": 1}}, "PBE0-D3(BJ) against ωB97M-V": {"on_each_member's_sign": {"agree": 6, "disagree": 0}, "on_each_pair's_order": {"agree": 15, "disagree": 0}, "mean_difference": 0.363, "mean_absolute_difference_as_percent_of_the_mean_size": 5.9, "mean_absolute_difference_in_changes_between_members_as_percent_of_their_mean_size": 39.7}, "r²SCAN-D4 against ωB97M-V": {"on_each_member's_sign": {"agree": 6, "disagree": 0}, "on_each_pair's_order": {"agree": 14, "disagree": 1}, "mean_difference": 0.538, "mean_absolute_difference_as_percent_of_the_mean_size": 8.3, "mean_absolute_difference_in_changes_between_members_as_percent_of_their_mean_size": 53.4}, "B2GP-PLYP-D3(BJ) against ωB97M-V": {"on_each_member's_sign": {"agree": 6, "disagree": 0}, "on_each_pair's_order": {"agree": 15, "disagree": 0}, "mean_difference": 0.378, "mean_absolute_difference_as_percent_of_the_mean_size": 5.7, "mean_absolute_difference_in_changes_between_members_as_percent_of_their_mean_size": 55.7}, "CCSD(T) against ωB97M-V": {"on_each_member's_sign": {"agree": 4, "disagree": 0}, "on_each_pair's_order": {"agree": 6, "disagree": 0}, "mean_difference": 0.19, "mean_absolute_difference_as_percent_of_the_mean_size": 3.3, "mean_absolute_difference_in_changes_between_members_as_percent_of_their_mean_size": 42.9}}}, {"quantity": "the adiabatic electron affinity, in eV", "methods_and_checks": ["Single points in PySCF, in a triple-zeta basis with diffuse functions (quadruple zeta for CCSD(T)), on ωB97X-D3(BJ) structures, with a shared spin–orbit shift and, unless the value is vertical, zero-point energy. A member may never have been made. Each ion has the lowest form that any start reached. Other isomers weren't searched for, and may lie lower. The check that follows covers only the members that are marked as within it. On 36 measured adiabatic electron affinities of transition metals' compounds (mostly oxides and carbonyls, with only two halides), ωB97M-V is off by a mean of 0.20 eV (9.8%), which passes the limit of 12% that was set beforehand, as do its trends."], "members": [{"member": "W(N2)", "note": "The methods disagree on the spin of W(N2): the septet is lower in PBE0-D3(BJ) and r²SCAN-D4, by up to 0.16 eV. The relaxed W(N2) is taken as the quintet in every method. The sextet of W(N2)⁻ lies too close to its quartet to be sure of its spin. Its own record has more doubts.", "ωB97M-V": 0.78, "PBE0-D3(BJ)": 1.12, "r²SCAN-D4": 1.29, "B2GP-PLYP-D3(BJ)": 0.81, "CCSD(T)": 1.05}, {"member": "W(CO)(N2)", "note": "The methods disagree on the spin of W(CO)(N2): the triplet is lower in B2GP-PLYP-D3(BJ), by up to 0.25 eV. The relaxed W(CO)(N2) is taken as the quintet in every method. In B2GP-PLYP-D3(BJ) the adiabatic affinity is above the vertical detachment energy, by up to 0.25 eV in electronic energy, which a method's own lowest structures and states couldn't give. These are single points on ωB97X-D3(BJ)'s, so at least one of the two values is poor there. Its own record has more doubts.", "ωB97M-V": 1.49, "PBE0-D3(BJ)": 1.55, "r²SCAN-D4": 1.66, "B2GP-PLYP-D3(BJ)": 1.99, "CCSD(T)": 1.83}, {"member": "W(CO)2(N2)", "ωB97M-V": 1.57, "PBE0-D3(BJ)": 1.78, "r²SCAN-D4": 1.89, "B2GP-PLYP-D3(BJ)": 1.79, "CCSD(T)": 1.82}, {"member": "W(CO)3(N2)", "ωB97M-V": 1.7, "PBE0-D3(BJ)": 1.88, "r²SCAN-D4": 1.99, "B2GP-PLYP-D3(BJ)": 1.71, "CCSD(T)": 1.72}, {"member": "W(CO)4(N2)", "ωB97M-V": 1.87, "PBE0-D3(BJ)": 2.11, "r²SCAN-D4": 2.27, "B2GP-PLYP-D3(BJ)": 2.0}, {"member": "W(CO)5(N2)", "note": "W(CO)5(N2)⁻ has 1 stretched or broken W–N bond (4.50 Å). Without the long bond, its pieces are C5O5W (Hirshfeld charge -0.99) and N2 (Hirshfeld charge -0.01). So this value isn't comparable with an intact ion's.", "ωB97M-V": 1.15, "PBE0-D3(BJ)": 1.24, "r²SCAN-D4": 1.32, "B2GP-PLYP-D3(BJ)": 1.1}], "agreement": {"margin": 0.05, "all methods": {"on_each_member's_sign": {"agree": 6, "disagree": 0}, "on_each_pair's_order": {"agree": 10, "disagree": 3, "too_close_to_tell": 2}}, "PBE0-D3(BJ) against ωB97M-V": {"on_each_member's_sign": {"agree": 6, "disagree": 0}, "on_each_pair's_order": {"agree": 15, "disagree": 0}, "mean_difference": 0.187, "mean_absolute_difference_as_percent_of_the_mean_size": 13.1, "mean_absolute_difference_in_changes_between_members_as_percent_of_their_mean_size": 26.2}, "r²SCAN-D4 against ωB97M-V": {"on_each_member's_sign": {"agree": 6, "disagree": 0}, "on_each_pair's_order": {"agree": 14, "disagree": 0, "too_close_to_tell": 1}, "mean_difference": 0.31, "mean_absolute_difference_as_percent_of_the_mean_size": 21.7, "mean_absolute_difference_in_changes_between_members_as_percent_of_their_mean_size": 33.7}, "B2GP-PLYP-D3(BJ) against ωB97M-V": {"on_each_member's_sign": {"agree": 6, "disagree": 0}, "on_each_pair's_order": {"agree": 11, "disagree": 3, "too_close_to_tell": 1}, "mean_difference": 0.14, "mean_absolute_difference_as_percent_of_the_mean_size": 11.0, "mean_absolute_difference_in_changes_between_members_as_percent_of_their_mean_size": 48.5}, "CCSD(T) against ωB97M-V": {"on_each_member's_sign": {"agree": 4, "disagree": 0}, "on_each_pair's_order": {"agree": 3, "disagree": 2, "too_close_to_tell": 1}, "mean_difference": 0.22, "mean_absolute_difference_as_percent_of_the_mean_size": 15.9, "mean_absolute_difference_in_changes_between_members_as_percent_of_their_mean_size": 34.5}}}, {"quantity": "the peak of the total cross section for ionisation by electrons, in Å²", "methods_and_checks": ["The binary-encounter-Bethe (BEB) model, on PySCF's Hartree–Fock orbitals with its threshold moved to DFT's ionisation energy, or on G₀W₀'s levels from ωB97X-D3(BJ). Both have core potentials beyond Ne. On 1 measured peak cross section of a transition metal's compound, BEB on Hartree–Fock's levels is off by 0.30 Å² (2.0%), but that is too few to judge."], "members": [{"member": "W(N2)", "note": "The methods disagree on the spin of W(N2): the septet is lower in PBE0-D3(BJ) and r²SCAN-D4, by up to 0.16 eV. The relaxed W(N2) is taken as the quintet in every method.", "BEB on Hartree–Fock's levels": 8.6, "BEB on G₀W₀'s levels": 10.7}, {"member": "W(CO)(N2)", "note": "The methods disagree on the spin of W(CO)(N2): the triplet is lower in B2GP-PLYP-D3(BJ), by up to 0.25 eV. The relaxed W(CO)(N2) is taken as the quintet in every method.", "BEB on Hartree–Fock's levels": 11.4, "BEB on G₀W₀'s levels": 14.0}, {"member": "W(CO)2(N2)", "BEB on Hartree–Fock's levels": 14.9, "BEB on G₀W₀'s levels": 17.0}, {"member": "W(CO)3(N2)", "BEB on Hartree–Fock's levels": 16.5, "BEB on G₀W₀'s levels": 19.1}, {"member": "W(CO)4(N2)", "BEB on Hartree–Fock's levels": 18.6, "BEB on G₀W₀'s levels": 21.5}, {"member": "W(CO)5(N2)", "BEB on Hartree–Fock's levels": 20.6, "BEB on G₀W₀'s levels": 24.0}], "agreement": {"BEB on G₀W₀'s levels against BEB on Hartree–Fock's levels": {"on_each_member's_sign": {"agree": 6, "disagree": 0}, "on_each_pair's_order": {"agree": 15, "disagree": 0}, "mean_difference": 2.62, "mean_absolute_difference_as_percent_of_the_mean_size": 17.3, "mean_absolute_difference_in_changes_between_members_as_percent_of_their_mean_size": 10.7}}}, {"quantity": "the mean static electronic polarisability, in Å³", "methods_and_checks": ["ωB97M-V without its VV10 term, in PySCF, with all electrons in x2c-TZVPPall and diffuse functions. The polarisability is the electronic part alone, from the dipole in small static fields. The check that follows covers only the members that are marked as within it. On 16 measured polarisabilities (of hydrides, halides, three metallocenes and OsO4), ωB97M-V is off by a mean of 0.31 Å³ (3.6%), which passes the limit of 6% that was set beforehand, as do its trends."], "members": [{"member": "W(N2)", "note": "The methods disagree on the spin of W(N2): the septet is lower in PBE0-D3(BJ) and r²SCAN-D4, by up to 0.16 eV. The relaxed W(N2) is taken as the quintet in every method.", "ωB97M-V": 13.6}, {"member": "W(CO)(N2)", "note": "The methods disagree on the spin of W(CO)(N2): the triplet is lower in B2GP-PLYP-D3(BJ), by up to 0.25 eV. The relaxed W(CO)(N2) is taken as the quintet in every method.", "ωB97M-V": 16.4}, {"member": "W(CO)2(N2)", "ωB97M-V": 14.4}, {"member": "W(CO)3(N2)", "ωB97M-V": 17.1}, {"member": "W(CO)4(N2)", "ωB97M-V": 19.8}, {"member": "W(CO)5(N2)", "ωB97M-V": 22.0}]}]}